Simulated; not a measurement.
{"formula": "CaMg3Au2", "space_group": "Pmc2_1", "property": "optical response and colour of a metal", "method": {"name": "r²SCAN", "program": "dft", "known_error": "In our tests on 21 metals, its reflectance near 633 nm missed the measured one by 4 percentage points in the median, but by 19 to 28 in copper, TiN and AuAl₂, and in an earlier test by 38 in VN."}, "notes": ["The spectrum is that of independent particles, without local fields or spin–orbit coupling. The free electrons' damping isn't calculated, but taken as 0.1 eV. The transitions between bands are smeared by 0.1 eV, and their lifetimes, which would smooth peaks and dips, are left out.", "A reflectance is a flat surface's at normal incidence, and the colour is that of its mirror reflection in daylight. They and ε are means over polarisations. The film is free-standing and has that mean ε, and the sunlight is AM1.5G. The sphere is far smaller than the wavelength, and a value for a range is a mean over photon energy.", "r²SCAN puts the filled d bands of Au too high, so any transitions from them begin too low, in a true metal by some tenths of an eV.", "The lowest plasmon is taken as the first energy at which ε₁ rises through zero with an ε₂ under 2, or under 5 if that zero is sharp. The strongest peak of energy loss can lie far higher. Over 8 eV ε₁ often grazes zero, so the plasmon can be many eV wide, and another zero could have counted. Its energy hasn't been tested against measurement."], "structure": {"cell": {"a": 4.223, "b": 8.509, "c": 7.217}, "sites": [["Ca", "2a", 0, 0.0841, 0], ["Mg", "2a", 0, 0.3206, 0.3899], ["Mg", "2b", 0.5, 0.1974, 0.6721], ["Mg", "2b", 0.5, 0.4239, 0.0625], ["Au", "2a", 0, 0.3834, 0.7651], ["Au", "2b", 0.5, 0.1273, 0.2951]], "relaxed_in": "r²SCAN", "starting_structure": "a calculated one from the Alexandria database"}, "values": {"unscreened_plasma_energy_of_free_electrons_eV": 5.18, "least_unscreened_plasma_energy_over_polarisations_eV": 4.87, "polarisation_of_plasmon_and_onset": "none, as they are those of the mean ε", "lowest_plasmon_eV": 9.51, "interband_onset_eV": null, "reflectance_percent": {"450 nm": 70, "550 nm": 70, "633 nm": 72, "650 nm": 72}, "permittivity_at_633_nm": {"ε1": -14, "ε2": 14}, "interband_ε2": {"0.5 eV": 87, "0.75 eV": 41, "1 eV": 35, "1.25 eV": 29, "1.5 eV": 19, "2 eV": 14, "3 eV": 6.0, "5 eV": 3.2}, "plasmonic_quality_−ε1/ε2_at_633_nm": 0.95, "colour_CIELAB": {"L*": 87, "a*": 0, "b*": 0, "C*": 0}, "sunlight_absorbed_by_an_opaque_piece_percent": 24, "daylight_through_a_10_nm_film_percent": 29, "width_of_hyperbolic_range_eV": 0.0, "absorption_of_a_small_sphere_in_water_um2_per_um3": {"400 to 700 nm": 18, "700 to 1350 nm": 3.6}, "mean_interband_ε2_from_800_to_2500_nm": 37}, "ground_state": {"method": "r²SCAN", "program": "dft", "energy_above_hull_meV_per_atom": 16, "magnetic_order": "none"}, "notes_on_the_results": {"notes": ["The free electrons' plasma energy is 5.18 eV (5.3 along a, 4.9 along b and 5.3 along c). With the transitions between bands, the lowest plasmon lies at 9.51 eV, where the mean ε₁ rises through zero and ε₂, with the free electrons' part, is 1.0.", "Up to 8 eV, the mean ε₂ of the transitions between bands has a local peak of 3.3 at 5.2 eV. It is already over 1 at 0.3 eV, the lowest energy that is looked at, so no onset is given. A clear window, in which it stays under 1 just above the plasmon, is looked for only where the plasmon lies under 5 eV.", "At 633 nm, depending on the polarisation, it reflects 74% along a, 71% along b and 69% along c, a contrast of 5 points.", "Between 0.5 and 5 eV, a small sphere of it in water absorbs with its most prominent peak at 4.06 eV, where its cross-section for each volume is 194 μm² per μm³ and ε is −3.6 + 2.0i for the polarisation that absorbs most. The sphere's plasmon needs ε₁ near −3.5 and a small ε₂."]}, "run_times": {"this_property": ["r²SCAN single point with independent-particle optics (12 atoms, 240 k-points, 120-point k-mesh for the optics, 165 bands, k·p interpolation between the k-points): 2.9 min on 4 vCPUs (AMD EPYC)."]}}